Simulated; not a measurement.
{"formula": "K4VF6", "space_group": "R-3c", "property": "relaxed structure and formation energy", "method": {"name": "r²SCAN+U (U = 1 eV on V)", "program": "dft", "known_error": "On oxides and halides with a U in our tests, it missed measured formation enthalpies by 0.03 eV per atom and volumes by 1% on average. Its competing phases and elements may have used any of our builds. Put on one zero, their energies agreed within 0.13 meV per atom in nine of ten, but about one magnetic run in fifty ended in another state."}, "notes": ["A learned potential took the relaxation's first steps, and DFT finished it. No distortion of lower symmetry was looked for, except any that an order of spins or orbitals brings, so the crystal may be unstable against one.", "The hull is built from a list of measured and predicted phases of these elements, in the same method. Most of those were relaxed by a learned potential and then loosely by DFT, which in a few left the potential's cell as it was.", "The energies of the metals with a U, and of O₂, F₂ and Cl₂, each have a shift that is fitted to measured formation enthalpies.", "In our tests on fluorides of Cr and Co, the method favoured the metal's higher valence by about 0.2 eV per metal atom, which bears on the energy above the hull.", "A label such as K1 counts that element's sites, in the structure's order.", "The formation energy is relative to bcc K, V's fitted energy and F₂'s fitted energy.", "Our list of phases has no other structure of this formula, so none was compared.", "In our tests on five chlorides and bromides, the gap in r²SCAN with a U was up to 1.5 eV too narrow. We have tested no fluoride, whose gap may be several eV too narrow.", "r²SCAN+U can choose the wrong magnetic order, or give one to a crystal that really has none."], "caution": "Some of these results are doubtful; see the notes after them.", "values": {"formation_energy_eV_per_atom": -2.998, "energy_above_hull_meV_per_atom": 6, "band_gap_eV": 2.29, "gap_is_direct": false, "least_direct_gap_eV": 2.32, "density_g_per_cm3": 2.9, "volume_Å3_per_atom": 16.71, "magnetic_order": "antiferromagnetic", "kind_of_order_is_decided_in_this_method": false, "net_moment_μB_per_formula_unit": 0.0, "dimensions_of_bonding": 3, "is_polar": false, "nearest_neighbours_Å": {"V–F": 2.1, "K–F": 2.57}, "neighbours": {"K1": "6 F at 2.57 Å [distorted KF₆ trigonal prism]", "K2": "8 F (4 at 2.72, 2 at 2.77 and 2 at 2.85 Å)", "V": "6 F at 2.10 Å [VF₆ octahedron]", "F": "1 V at 2.10 Å and 5 K at 2.57 to 2.85 Å"}, "shortest_distances_of_other_pairs_Å": {"K–V": 3.15, "K–K": 3.67}, "lowest_mixture_of_other_formulas": [{"formula": "K2VF4", "space_group": "I4/mmm", "share_of_atoms": 0.636, "formation_energy_eV_per_atom": -3.042, "structure_is_by_analogy": true}, {"formula": "KF", "space_group": "Fm-3m", "share_of_atoms": 0.364, "formation_energy_eV_per_atom": -2.939, "structure_is_from": "the Materials Project"}], "energy_above_that_mixture_meV_per_atom": 6}, "structure": {"cell": {"a": 10.059, "c": 12.583}, "sites": [["K", "6a", 0, 0, 0.25], ["K", "18e", 0.3649, 0, 0.25], ["V", "6b", 0, 0, 0], ["F", "36f", 0.0243, 0.1804, 0.4032]], "relaxed_in": "r²SCAN+U (U = 1 eV on V)", "before_relaxation": {"source": "a calculated one from the Alexandria database", "space_group": "R-3c", "cell": {"a": 10.311, "c": 12.755}, "sites": [["K", "6a", 0, 0, 0.25], ["K", "18e", 0.3633, 0, 0.25], ["V", "6b", 0, 0, 0], ["F", "36f", 0.0263, 0.1805, 0.4027]]}}, "notes_on_the_results": {"notes": ["The lowest orders that were compared lie within 1 meV per magnetic atom of each other, so in this method the crystal would order only below about 10 K, if at all, unless other pairs of spins couple more strongly.", "The relaxed crystal is itself among the listed phases, one from Alexandria.", "The magnetic order is undecided, since the lowest states are too close to rank with confidence.", "The gap depends on the order: in r²SCAN+U and on the same k-points, another state, with a net moment of 3.0 μB per formula unit, has a gap that is 0.07 eV narrower.", "Occupations of the d shells' natural orbitals, out of 1 for each spin, with U = 1 eV on V: V, majority 1.00 × 2, 0.99, 0.12 × 2 and minority 0.10 × 2, 0.04 × 3.", "The band gap is indirect, from the zone-boundary point k = (0, 0.5, 1) to Γ. The least direct gap lies at Γ. Here k is in the reciprocal axes of the conventional cell."]}, "run_times": {"relaxation_and_ground_state": ["The learned potential PET-OMat, first guess at the structure, which DFT may not use (22 atoms): 9 s on 4 vCPUs (AMD EPYC).", "r²SCAN+U single point, 3 runs (22 atoms, 32 k-points, spin-polarised): from 42 s (light settings) to 46 s on 4 vCPUs (Intel Xeon), summing to 2.2 min.", "r²SCAN+U single point, 6 runs (spin-polarised): from 12 s (22 atoms, 108 k-points) to 31 s (44 atoms, 16 k-points, light settings) on 16 vCPUs (Intel Xeon), summing to 2.0 min.", "r²SCAN+U relaxation (22 atoms, 32 k-points, spin-polarised, 5 steps): 15 s on 16 vCPUs (Intel Xeon).", "r²SCAN+U single point (22 atoms, 32 k-points, light settings): 29 s on 4 vCPUs (Intel Xeon).", "r²SCAN+U single point with band energies, 2 runs (22 atoms, 108 k-points, spin-polarised): 17 s (bands at 10 k-points) and 26 s (bands at 26 k-points) on 16 vCPUs (Intel Xeon).", "Together these used 59 vCPU-minutes."]}}